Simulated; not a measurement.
{"formula": "La2Au2Al3", "space_group": "C2/m", "property": "electric field gradients and quadrupole couplings", "method": {"name": "r²SCAN", "program": "dft", "known_error": "These runs use's own PAW data, which differ from the ground state's."}, "notes": ["The gradients are for atoms at rest. Vzz is the tensor's principal value of largest size. A coupling is the size of eQVzz/h, for the isotope's tabulated quadrupole moment Q (Stone, IAEA, INDC(NDS)-0833, 2021). A site's number counts its element's sites in the structure's order.", "Spin–orbit coupling is left out, which can move the gradients at and beside Au. In our tests it moved some heavy elements' by next to nothing, and Bi's in Bi₂Se₃ by over half."], "caution": "Some of these results are doubtful; see the notes after them.", "values": {"sites": {"La": {"Vzz_1e21_V_per_m2": 9.44, "asymmetry": 0.88, "isotope": "139La", "quadrupole_coupling_size_MHz": 47.0, "highest_NQR_line_MHz": 9.23}, "Au": {"Vzz_1e21_V_per_m2": 13.3, "asymmetry": 0.07, "Vzz_axis": "at 75° to its shortest bond (to Al)", "isotope": "197Au", "quadrupole_coupling_size_MHz": 176, "highest_NQR_line_MHz": 88.0}, "Al1": {"Vzz_1e21_V_per_m2": -1.77, "asymmetry": 0.81, "isotope": "27Al", "quadrupole_coupling_size_MHz": 6.27, "highest_NQR_line_MHz": 1.71}, "Al2": {"Vzz_1e21_V_per_m2": 1.42, "asymmetry": 0.77, "isotope": "27Al", "quadrupole_coupling_size_MHz": 5.04, "highest_NQR_line_MHz": 1.38}}}, "structure": {"cell": {"a": 10.97, "b": 4.503, "c": 6.926, "beta": 114.82}, "sites": [["La", "4i", 0.3474, 0, 0.2136], ["Au", "4i", 0.3528, 0, 0.7416], ["Al", "2a", 0, 0, 0], ["Al", "4i", 0.1016, 0, 0.427]], "relaxed_in": "r²SCAN", "starting_structure": "a calculated one from the Alexandria database"}, "ground_state": {"method": "r²SCAN", "program": "dft", "energy_above_hull_meV_per_atom": 95, "magnetic_order": "none"}, "notes_on_the_results": {"notes": ["By Löwdin's projections in the DFT code, Au's d orbitals hold 9.54 electrons, and dxy + dx²−y² − (dxz + dyz)/2 − dz² is −0.01, with z along the axis of Vzz. These counts move charge from anions to cations, so they compare only between sites with like neighbours, and to about 0.03 electron. A positive imbalance makes Vzz more positive, but uneven p orbitals, which aren't counted, often outweigh it.", "The gradient at Au is less sure than the known error says. Those of linear gold(I) were 11 to 38% too small, and those of square-planar gold(III) up to 1.9 mm/s off, most of all where the measured one is near zero.", "At La, Al1 and Al2, a coarser mesh of k-points may change the gradient by up to a quarter, or by 0.04 × 10²¹ V/m² where it is small.", "Where the asymmetry is near 1, Vzz's sign and axis say little."]}, "run_times": {"this_property": ["r²SCAN single point with electric field gradients (7 atoms, 2,808 k-points): 3.2 min on 4 vCPUs (Intel Xeon).", "r²SCAN single point with electric field gradients on a coarser k-mesh as a check (7 atoms, 1,323 k-points): 48 s on 4 vCPUs (Intel Xeon).", "r²SCAN single point (7 atoms, 576 k-points): 10 s on 16 vCPUs (AMD EPYC).", "Together these used 19 vCPU-minutes."]}}